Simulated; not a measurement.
{"property": "XPS core-level shifts at a defect", "host": "α-Al₂O₃", "formula": "Al2O3", "space_group": "R-3c", "defect": "Cl on a site of O next to an interstitial H", "symbol": "Cl_O–H_i(0)", "charge": 0, "series": ["Core-level shifts of Cl in α-Al₂O₃", "Core-level shifts of the host's atoms around a guest on a site of O next to an interstitial H in α-Al₂O₃"], "method": "Every value is calculated by DFT, and not measured, in the plane-wave PAW program VASP 6.6.1. The cell has 190 sites, on a lattice from r²SCAN in our DFT code, with one mean-value k-point, a cutoff of 410 eV and the PAW files Al_GW, Cl_GW, H and O. The start is the lowest state of this charge in an earlier search of many sites, shapes and spins, in r²SCAN and HSE06. Its relaxation is in the meta-GGA r²SCAN, as a closed shell. That state's bonds, charges and core levels are used to choose at most three atoms, within 5.5 Å of the defect. On that structure, r²SCAN, the screened hybrid HSE06 and the GGA PBEsol give each one's binding energy as the difference of two total energies (ΔSCF), without and with a whole core hole. Its electron leaves the cell, the valence electrons relax, and the atoms and the other core electrons are held. The hole has no spin, and there is no spin–orbit coupling. Such an energy holds a constant of the PAW file, so only its shift is given, from a reference in the same supercell. Our own code aligns each cell with the perfect one by its far atoms' core levels, and takes out the potential of a charged defect's images, as Kumagai and Oba's point charges (Phys. Rev. B 89, 195205) in the crystal's calculated static permittivity. Bader charges are from critic2, with the smooth valence density summed in the whole density's basins, so they can differ from all-electron ones. The warm-ups start from neutral atoms' density, which in a charged cell draws a harmless warning from VASP's mixer (BRMIX).", "definitions": "A positive shift is to a higher binding energy. It's that between two peaks of one sample, with one Fermi level, in the limit of few defects. A defect that moves the Fermi level also moves all the peaks together, which isn't counted. A charged defect's own potential is counted, with no screening by free carriers or by a nearby defect of the other sign. The initial-state part is from the Kohn–Sham core level in the ground state, and the screening part is the rest, which is negative where the electrons screen the hole better than at the reference. The final state is the one that an SCF with a closed shell reached, and there are no satellites, widths or intensities. Few atoms lie beside a dilute defect, so a shift doesn't show that its peak could be seen. A small v is a vacancy.", "lab_check": "This method missed its lab check, whose mark was a mean miss of 25%. On 36 shifts of a host's atom with one or two known bonds changed, r²SCAN's mean miss was 0.63 eV, or 56% of the measured shifts' mean size (59% in HSE06 and 52% in PBEsol). Of the 34 that were measured at 0.3 eV or more, it gave 33 the right sign and 1 almost no shift, but it gave the smaller shift of Si–H in silicon the wrong sign. All are lines of O, C, Si, Ge or As, so no metal's line was checked, and none was measured at a lone defect in a bulk crystal. They are of the same bond at a surface, at an interface or in a film, where its strain, screening and charge differ. Our shift was too large in 13 of the 14 where our defect was charged (mostly O–H), and too small in 15 of the 22 where it was neutral. On 6 shifts between two forms of a guest, mostly in heavily doped or implanted samples, r²SCAN's mean miss was 2.55 eV (89%), with every sign right. Most of that miss is from two shifts in SiO₂ between forms of opposite charge, which it made about 2.5 times too large.", "known_error": "In our tests in r²SCAN, a cell about twice as large moved 35 shifts at 16 charged defects by a mean 0.02 eV (1.5% of their mean size) and at most 0.08, and 12 shifts at 6 neutral ones by a mean 0.04 eV (6%) and at most 0.15, at a deep defect in silicon. A cutoff of 600 eV with harder PAW files for the light elements moved 20 shifts by a mean 0.01 eV (0.7%). Like atoms' core levels in the perfect cells differ by up to 0.04 eV, and mostly by under 0.01, so a shift of under 0.1 eV means little. Searching 61 defects again, with three times the random moves, found a lower state at 7 of their 183 stable charges (4%).", "notes": ["H has no core level.", "In our tests on a few gas molecules, the frozen core of this PAW file for Al put two Al 2p shifts a mean 0.15 eV (12%) off all-electron ΔSCF's in PySCF."], "lines": [{"line": "Cl 2p", "atom": "Cl2", "which": "the defect's own Cl", "neighbours_in_r²SCAN": "4 Al at 2.14 to 2.38 Å and 7 O at 2.64 to 2.76 Å", "Bader_charge_in_r²SCAN_e": -0.91, "against": "the line of Cl_O(+1) in the same crystal", "shift_eV": {"r²SCAN": -0.55, "HSE06": -0.55, "PBEsol": -0.54}, "agreement_between_methods": "The three methods agree on the sign. They span 0.01 eV, or 2% of their mean size.", "parts_in_r²SCAN_eV": {"initial_state": -0.52, "screening": -0.03}, "alignment_and_images_included_in_r²SCAN_eV": -0.32, "reference_sites_in_r²SCAN": [{"neighbours": "4 Al at 2.13 to 2.26 Å and 8 O at 2.66 to 2.76 Å", "Bader_charge_e": -0.91}]}, {"line": "Al 2p", "atom": "Al3", "which": "the Al whose bonds the defect changes most, or one of several such, which is on or near a site of its own, 1.5 Å from the nearest part of the defect", "neighbours_in_r²SCAN": "1 H at 1.54 Å, 4 O at 1.79 to 2.30 Å and 1 Cl at 2.38 Å", "Bader_charge_in_r²SCAN_e": 2.47, "against": "the line of Al in the perfect crystal", "shift_eV": {"r²SCAN": -0.28, "HSE06": -0.22, "PBEsol": -0.3}, "agreement_between_methods": "The three methods agree on the sign. They span 0.08 eV, or 30% of their mean size.", "parts_in_r²SCAN_eV": {"initial_state": -0.02, "screening": -0.26}, "alignment_and_images_included_in_r²SCAN_eV": 0.11, "reference_sites_in_r²SCAN": [{"neighbours": "6 O at 1.86 to 1.97 Å", "Bader_charge_e": 2.51}]}, {"line": "O 1s", "atom": "O15", "which": "the O whose bonds the defect changes most, or one of several such, which is on or near a site of its own, 2.7 Å from the nearest part of the defect", "neighbours_in_r²SCAN": "3 Al at 1.83 to 1.92 Å", "Bader_charge_in_r²SCAN_e": -1.65, "against": "the line of O in the perfect crystal", "shift_eV": {"r²SCAN": -0.53, "HSE06": -0.52, "PBEsol": -0.5}, "agreement_between_methods": "The three methods agree on the sign. They span 0.03 eV, or 6% of their mean size.", "parts_in_r²SCAN_eV": {"initial_state": -0.37, "screening": -0.16}, "alignment_and_images_included_in_r²SCAN_eV": 0.11, "reference_sites_in_r²SCAN": [{"neighbours": "4 Al at 1.86 to 1.97 Å", "Bader_charge_e": -1.67}]}], "structure_in_r²SCAN": {"shape": "One H lies between the sites, with 2 Al at 1.54 to 1.63 Å. One Cl lies on a 4-fold site of O, with 4 Al at 2.14 to 2.38 Å and 7 O at 2.64 to 2.76 Å. Those two atoms are 3.64 Å apart.", "largest_force_eV_per_Å": 0.01, "triplet_above_the_closed_shell_at_this_structure_and_k_point_eV": 5.88, "nearest_and_most_shifted_atoms": {"columns": "atom, x, y and z (Å from the defect's middle), Bader charge (e), and initial-state shift (eV; Al 2p, Cl 2p and O 1s) from its own site in the perfect crystal, or for one of the defect's own atoms from its reference", "rows": ["H1 0.371 -0.692 -1.644 -0.77 –", "Cl2 -0.371 0.692 1.644 -0.91 -0.52", "Al3 0.368 -0.738 -0.106 +2.47 -0.02", "Al4 0.397 -0.683 -3.277 +2.50 +0.04", "O5 -0.609 -2.182 -2.686 -1.67 -0.30", "O6 -0.411 0.934 -2.686 -1.67 -0.16", "O7 2.189 -0.775 -2.670 -1.67 -0.28", "Al8 -2.303 0.730 0.718 +2.49 +0.17", "Al9 0.509 2.323 2.720 +2.49 +0.22", "O10 1.363 0.797 -0.419 -1.67 +0.05", "O11 -1.448 -0.552 -0.462 -1.67 +0.06", "O12 1.211 -2.287 -0.416 -1.68 +0.03", "Al13 0.490 -0.776 3.094 +2.50 +0.17", "O14 -0.333 -1.944 1.721 -1.66 -0.23", "O15 1.893 -0.680 1.785 -1.65 -0.37", "O16 -1.333 1.983 -0.494 -1.67 +0.17", "O17 -1.037 2.126 3.908 -1.67 +0.22", "O18 -3.590 0.698 -0.512 -1.67 +0.27", "O19 1.196 3.410 3.952 -1.67 +0.32"]}, "references": {"Cl_O(+1)": "One Cl lies on a 4-fold site of O, with 4 Al at 2.13 to 2.26 Å and 8 O at 2.66 to 2.76 Å."}, "primitive_cell_Å": ["-4.7596 0.0000 0.0000", "2.3798 -4.1219 0.0000", "-2.3798 1.3740 4.3321"], "supercell_matrix": [[-2, -3, -1], [0, 2, -1], [3, 0, -1]], "nearest_image_Å": 12.7}, "run_times": ["r²SCAN relaxation in VASP, with core levels and a triplet's single point, 2 runs (190 to 191 atoms): 579 to 736 s each on 16 vCPUs (AMD EPYC).", "r²SCAN relaxation of the perfect cell in VASP, with core levels and Bader charges (190 atoms): 284 s on 16 vCPUs (AMD EPYC).", "r²SCAN single point in VASP, and its Bader charges in critic2, 3 runs (190 to 191 atoms): 217 to 329 s each on 16 vCPUs (AMD EPYC, Intel Xeon).", "r²SCAN single points without a core hole and with each, in VASP, from a semilocal warm-up, 4 runs (190 to 191 atoms): 305 to 692 s each on 16 vCPUs (AMD EPYC).", "HSE06 single point without a core hole, in VASP, from a semilocal warm-up, 3 runs (190 to 191 atoms): 737 to 979 s each on 16 vCPUs (AMD EPYC, Intel Xeon).", "HSE06 single point with a core hole, in VASP, from a semilocal warm-up, 6 runs (190 to 191 atoms): 872 to 1,133 s each on 16 vCPUs (AMD EPYC, Intel Xeon).", "PBEsol single points without a core hole and with each, in VASP, from a semilocal warm-up, 4 runs (190 to 191 atoms): 177 to 386 s each on 16 vCPUs (AMD EPYC).", "PBEsol single point without a core hole, in VASP, from a semilocal warm-up (190 atoms): 63 s on 16 vCPUs (Intel Xeon)."]}